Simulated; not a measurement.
{"material": "amorphous In₈₉Si₁₁ oxide", "nominal_atomic_percent": {"In": 34.83, "O": 60.86, "Si": 4.31}, "how_its_cells_were_made": "The learned potential PET-MAD-S 1.6 cooled 6 melts of about 98 atoms (starting temperature 3100 to 3700 K) at 68 to 240 K/ps, with its pressure corrected to DFT's, to 45% of their starting temperature, and then to 300 K in a few ps. VASP, in r²SCAN+rVV10 without spin, then relaxed each glass's atoms and volume at 0 K. Springs kept the hot anions from pairing. So fast a quench leaves more disorder than a real glass has, and the composition may really crystallise or unmix.", "cells": 6, "density": {"method": "The volume that VASP's r²SCAN+rVV10 gave after the learned potential's quench.", "known_error": "It was 4% from the measured density (root mean square) in 45 oxide glasses and dense films.", "g_per_cm3": 6.4}, "thermal_conductivity": {"method": "Calculated by the harmonic theory of Allen and Feldman, in r²SCAN+rVV10 without spin, by our plane-wave PAW DFT code. That relaxed each cell's atoms again at its volume, to 0.003 eV/Å, and found its force constants by perturbation theory, at 500 eV and Γ. They were interpolated to 4×4×4 wavevectors, with the long-ranged forces of the Born charges. A mode's diffusivity sums its couplings to the others by the heat flux, and we gave that sum's delta function a Gaussian's standard deviation of 1 to 1.1 meV, which is four spacings of the lower half of the modes. The modes have Bose–Einstein statistics, and the structure is frozen at every temperature. Anharmonicity, the long free paths of sound waves, any electrons' heat and a film's interfaces are left out.", "known_error": "It usually reads low, and it failed its check on films. For about 55 bulk oxide glasses at room temperature, it gave a median 0.8 of the measured value, and 0.65 to 1.1 for eight in ten. About a quarter of those were measured as diffusivities, which we multiplied by our own heat capacities. For 19 oxide and nitride films the median was 0.8 too, but that range was 0.5 to 1.6, and it predicted the changes between one laboratory's films no better than assuming none. In–Zn and In–Ga–Zn oxides read 0.45 to 0.75, and no oxide of Hf or Zr could be checked. Other temperatures are nearly unchecked, and the cold values can be much lower still, as Si₃N₄'s was at 100 K.", "numerical_tests": "In tests on three to fourteen oxide cells each, other k-points, a higher cutoff or HSE06 moved the value at 300 K by under 2%. Twice the atoms moved Al₂O₃'s by 2%, and SiO₂'s by −1 ± 8%. VASP's force constants, with our own sum, agreed within 3% in two cells.", "cautions": ["Some of these results are doubtful; see the notes after them."], "at_300_k_w_per_m_k": 0.72, "its_standard_error_over_the_cells": 0.02, "by_cell_at_300_k_w_per_m_k": {"1": 0.715, "2": 0.743, "3": 0.639, "4": 0.729, "5": 0.748, "6": 0.747}, "thermal_diffusivity_at_300_k_mm2_per_s": 0.298, "by_temperature_w_per_m_k": {"100 K": 0.421, "150 K": 0.544, "200 K": 0.627, "250 K": 0.682, "300 K": 0.72, "400 K": 0.766, "500 K": 0.79, "600 K": 0.804}, "notes_on_the_results": {"cautions": ["In cells 5 and 6, the Bragg reflections are near or over our limit for a glass, so there may be some crystalline order."]}}, "minimum_thermal_conductivity": {"method": "Cahill and Pohl's formula, for comparison, with the speeds of sound from Voigt's averages of VASP's r²SCAN+rVV10 elastic constants. For those a learned potential proposed how the ions follow a strain.", "known_error": "For about 75 oxides and nitrides, the value at 300 K was a median 1.0 times the measured one, and 0.7 to 1.6 for eight in ten. Such cells' Young's moduli average about a fifth under the measured ones, so the speeds are probably a tenth low.", "longitudinal_and_transverse_speeds_km_per_s": [4.83, 2.43], "at_300_k_w_per_m_k": 0.87, "at_high_temperature_w_per_m_k": 0.96}, "thermodynamics": {"method": "Our harmonic sums over the same r²SCAN+rVV10 modes of our DFT code, at constant volume.", "known_error": "They weren't checked against measurements. They leave out anharmonicity, expansion, the glass transition and the configurational entropy.", "heat_capacity_j_per_g_k": {"100 K": 0.171, "150 K": 0.247, "200 K": 0.304, "250 K": 0.346, "300 K": 0.377, "400 K": 0.416, "500 K": 0.439, "600 K": 0.453}, "vibrational_entropy_at_300_k_j_per_k_and_mole_of_atoms": 21.7, "zero_point_energy_mev_per_atom": 65.1}, "vibrations": {"method": "Our sums over the same harmonic r²SCAN+rVV10 modes and Allen–Feldman diffusivities of our DFT code, with the cells pooled. A participation ratio is 1 where all atoms share a mode's energy equally.", "known_error": "They weren't checked against measurements. In four cells of various glasses, VASP's wavenumbers agreed within about 5 cm⁻¹ (root mean square). So small a cell describes the lowest band poorly, and overstates a localised mode's participation ratio.", "columns": ["per cent of the modes", "their mean diffusivity in mm²/s", "per cent of the conductivity at 300 K", "their mean participation ratio at Γ", "per cent of the infrared intensity at Γ, by the Born charges of every cell"], "by_wavenumber_per_cm": {"0 to 100": [11.8, 0.511, 26.0, 0.26, 1.6], "100 to 200": [21.6, 0.382, 34.4, 0.33, 7.6], "200 to 300": [15.2, 0.226, 13.3, 0.34, 13.5], "300 to 400": [12.4, 0.207, 8.9, 0.27, 18.7], "400 to 500": [13.1, 0.237, 9.3, 0.26, 24.3], "500 to 600": [12.5, 0.202, 6.4, 0.24, 12.1], "600 to 700": [7.1, 0.096, 1.5, 0.11, 5.4], "700 to 800": [0.8, 0.016, 0.0, 0.03, 1.1], "800 to 900": [2.7, 0.03, 0.1, 0.04, 6.4], "900 to 1000": [2.1, 0.055, 0.1, 0.04, 7.6], "1000 to 1100": [0.5, 0.04, 0.0, 0.03, 1.5], "1100 to 1200": [0.1, 0.012, 0.0, 0.02, 0.2]}}, "dielectric_response": {"method": "Perturbation theory in r²SCAN+rVV10 by our DFT code, on a shifted 2×2×2 mesh, with the ions' part from the harmonic modes at Γ. One soft mode can dominate that part in a cell, so these are medians over every cell.", "known_error": "These weren't themselves checked against measurements. In 356 oxide cells both constants were a median 2% above those of a method in VASP, whose static constant erred by about 25% against measured oxides. That one was 1.6 to 1.8 times too high for five of nine films with much La or Zr, and only 0.4 to 0.6 of the four highest measured constants, those of Nb₂O₅, SrTa₂O₆, LaLuO₃ and a bismuth borate.", "electronic_dielectric_constant": 4.23, "static_dielectric_constant": 15.6, "mean_born_charges_e": {"In": 3.25, "O": -2.1, "Si": 3.24}}, "notes_on_the_results": {"remarks": ["1 of the 6 melts showed Bragg peaks at first, and ended amorphous only when cooled again, faster."]}, "run_times": ["r²SCAN+rVV10 relaxation, perturbation theory with a field and Allen–Feldman sums in our DFT code, 6 runs (97 to 102 atoms): 571 to 679 s each on 16 vCPUs (AMD EPYC)."]}